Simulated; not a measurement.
{"formula": "Nb2IrGa3", "space_group": "P6_3/mmc", "property": "Bader charges", "method": {"name": "r²SCAN, with Bader's analysis of the density", "program": "our DFT code", "known_error": "In our tests on over 100 crystals, our DFT code's and VASP's mean charges of an element differed by 0.01 e in the median, and by about 0.3 e at most, in perchlorates, where our DFT code's match a calculation with all the electrons."}, "notes": ["A Bader charge is not an oxidation state: in a salt it's usually smaller, and in an alloy it also counts how the atoms share the space.", "Our own script averages the atoms' charges, and gives any maximum of the density on a bond between two like atoms of a non-metal or metalloid to those atoms.", "Electrons between the atoms, as in an electride, count as an atom's unless the density has a maximum there.", "The values leave out spin–orbit coupling."], "values": {"mean_charges_e": {"Nb": 0.85, "Ir": -1.67, "Ga": -0.01}, "mean_basin_volumes_Å3": {"Nb": 15.7, "Ir": 20.9, "Ga": 13.2}}, "structure": {"cell": {"a": 5.148, "c": 8.013}, "sites": [["Nb", "4f", "1/3", "2/3", 0.0737], ["Ir", "2a", 0, 0, 0], ["Ga", "6h", 0.8282, 0.6564, 0.25]], "relaxed_in": "r²SCAN", "starting_structure": "a calculated one from the Alexandria database"}, "ground_state": {"method": "r²SCAN", "program": "our DFT code", "energy_above_hull_meV_per_atom": 0, "magnetic_order": "none"}, "run_times": {"this_property": ["Our DFT code, r²SCAN single point with Bader charges (12 atoms, 600 k-points): 40 s on 4 vCPUs (AMD EPYC)."]}}